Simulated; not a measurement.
{"formula": "Ba2CaBi2", "space_group": "P-3m1", "property": "band gap", "method": {"name": "HSE06, without phonons or spin–orbit coupling, but for the values that name the coupling", "program": "dft", "known_error": "In our tests on 27 semiconductors to which it gave under 1 eV, HSE06 missed the measured gap by 0.2 eV on average."}, "notes": ["The change that spin–orbit coupling makes to the gap is from HSE06 made self-consistent with it.", "In our tests on 16 gaps under 4 eV, HSE06 with the coupling was 0.2 eV narrower than measured on average, and it can be 1 eV narrower in an ionic crystal.", "The remaining notes are on the crystal's structure and ground state.", "The ground state's two gaps alone don't show whether spin–orbit coupling has inverted the bands."], "caution": "Some of these results are doubtful; see the notes after them.", "values": {"band_gap_eV": 0.44, "gap_type": "direct", "valence_top_at": "Γ", "conduction_bottom_at": "Γ", "least_direct_gap_eV": 0.44, "band_gap_with_spin_orbit_eV": 0.27, "least_direct_gap_with_spin_orbit_eV": 0.27}, "structure": {"cell": {"a": 5.754, "c": 7.41}, "sites": [["Ba", "2d", "1/3", "2/3", 0.3035], ["Ca", "1a", 0, 0, 0], ["Bi", "2d", "1/3", "2/3", 0.8038]], "relaxed_in": "r²SCAN+rVV10", "starting_structure": "a guess, made by putting other elements into another crystal's structure, and relaxing or resizing it with learned potentials"}, "ground_state": {"method": "r²SCAN+rVV10", "program": "dft", "energy_above_hull_meV_per_atom": 112, "band_gap_eV": 0.42, "band_gap_with_spin_orbit_eV": 0.29, "magnetic_order": "none"}, "notes_on_the_results": {"notes": ["In so narrow a gap the coupling may have inverted the bands, which this calculation doesn't check.", "The remaining notes are on the crystal's structure and ground state.", "Another structure of this formula, one from Alexandria in space group Cmc2_1, lies 111 meV per atom below the crystal."]}, "run_times": {"this_property": ["HSE06 single point with band energies (5 atoms, 100 k-points, bands at 1 k-point): 13 s on 16 vCPUs (Intel Xeon).", "HSE06 single point (5 atoms, 72 k-points): 6 s on 16 vCPUs (AMD EPYC).", "HSE06+SOC single point (5 atoms, 72 k-points): 41 s on 16 vCPUs (AMD EPYC).", "HSE06+SOC single point with band energies (5 atoms, 72 k-points, bands at 3 k-points): 80 s on 16 vCPUs (AMD EPYC).", "Together these used 37 vCPU-minutes."]}}